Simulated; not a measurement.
{"formula": "V3Ge", "space_group": "Pm-3n", "property": "relaxed structure and ground state", "method": {"name": "r²SCAN+D3", "program": "dft", "in_general": "The crystal is relaxed with density functional theory in a plane-wave PAW code, using r²SCAN+D3, with spin. That is r²SCAN, a meta-GGA functional, with the D3(BJ) correction for dispersion forces. DFT starts from a learned potential's guess (PET-MAD or PET-OMat) where that lies near the starting structure, and from the starting structure too where the guess goes far. A few collinear magnetic orders are tried wherever a moment survives, and the relaxation keeps the starting symmetry unless such an order lowers it. All this is at 0 K, for perfectly ordered crystals, without zero-point energy, spin–orbit coupling or a Hubbard U. D3 adds an attraction between pairs of atoms, whose strength goes by their elements and their numbers of neighbours. It is used with Becke–Johnson damping and without its three-body term. D4 has one, but its pair terms differ too, since they depend on charges and have other fitted numbers. In the binding between layers, chains or molecules, that difference outweighed the triples in about half of 38 crystals that we compared. For some elements the pairs' strength can change abruptly with the number of neighbours, which put steps of up to 75 meV per atom in the energies of their measured crystals as we scaled the cells. Such steps turned up with Cr, Mn, Fe, Co, Ni, Ge, Mo, Tc, Ru, Pd, In, Sn, W, Re, Tl and Pb, though seldom with some of them.", "caveats": ["In our tests, without D3, r²SCAN made most magnetic metals' net moments too large, a few by over half. A weak moment can be several times too large, and even a large one may not be real."]}, "notes": ["In our tests, without D3, r²SCAN made most magnetic metals' net moments too large, a few by over half. A weak moment can be several times too large, and even a large one may not be real.", "The dispersion term of r²SCAN+D3 can change abruptly with an atom's number of neighbours. As we scaled measured crystals' cells, this put steps of up to 5 meV per atom in the energies of some with Ge. We didn't check this crystal or its elements' references for such a step. One could make its cell and energy wrong."], "caution": "Some of these results are doubtful; see the notes after them.", "values": {"volume_Å3_per_atom": 13.03, "density_g_per_cm3": 7.18, "formation_energy_eV_per_atom": -0.407, "band_gap_eV": 0.0, "magnetic_order": "ferromagnetic", "net_spin_moment_μB_per_formula_unit": 0.51, "largest_atomic_spin_moment_μB": 0.13}, "structure": {"cell": {"a": 4.706}, "sites": [["V", "6c", 0.25, 0, 0.5], ["Ge", "2a", 0, 0, 0]], "relaxed_in": "r²SCAN+D3", "starting_structure": "a measured one from the Crystallography Open Database", "before_relaxation": {"space_group": "Pm-3n", "cell": {"a": 4.775}, "sites": [["V", "6c", 0.25, 0, 0.5], ["Ge", "2a", 0, 0, 0]]}}, "measured": ["Measured at an unlisted temperature: a = 4.775 Å (Soviet Physics - Solid State (New York) 20, 2090, 1978; COD 1538974). The relaxed volume is 4.3% smaller."], "notes_on_the_results": {"notes": ["Relaxed V₃Ge: space group Pm-3n, 8 atoms in the primitive cell, 13.03 Å³ per atom, 7.18 g/cm³", "Neighbours: V has 10 V (2 at 2.35 and 8 at 2.88 Å) and 4 Ge at 2.63 Å. Ge has 12 V at 2.63 Å [icosahedron].", "Formation energy: −0.407 eV per atom, from bcc V (space group Im-3m) and Ge (space group Fd-3m).", "Magnetism: undecided, since the lowest states are too close to rank with confidence. One has opposed spins and no net moment, and the results here are for another, which is ferromagnetic, with a net moment of 0.51 μB per formula unit (μ₀M = 0.114 T). The moments within atomic spheres, whose radii are about 0.4 of each atom's shortest bond and so grow with it, are V 0.13 μB. DFT often gives a metal weak moments that the real one lacks, so these may not be real.", "This is the lowest state found from ten collinear starts. On the structure relaxed from parallel spins, rougher runs with fewer k-points give the states these energies in meV per V, by the share of V–V pairs that are opposed: parallel, 0; all at 2.35 Å, +1.8; no moments, +2.0. With the full k-points, and relaxed only where that promised a gain, the best other state lies 1.7 meV per V higher.", "Band gap (r²SCAN+D3): none, so it is a metal. The density of states at the Fermi level, averaged over about 0.1 eV, is 1.29 per eV per atom. Its spin polarisation is 33%, in favour of the minority spin."]}, "run_times": {"this_calculation": ["r²SCAN+D3 single point, 11 runs (8 atoms): from 4 s (500 k-points, light settings) to 5.3 min (500 k-points, spin-polarised, light settings) on 4 vCPUs (Intel Xeon), summing to 15 min.", "r²SCAN+D3 single point, 4 runs (16 atoms, spin-polarised): from 21 s (432 k-points) to 56 s (6×6×6 k-mesh, light settings) on 16 vCPUs (AMD EPYC), summing to 2.9 min.", "r²SCAN+D3 relaxation (8 atoms, 500 k-points, spin-polarised, 4 steps): 20 s on 16 vCPUs (Intel Xeon).", "r²SCAN+D3 single point with band energies, 2 runs (8 atoms, 864 k-points, bands at 85 k-points, spin-polarised): 49 to 63 s each on 4 vCPUs (Intel Xeon).", "s-dftd3, D3 dispersion energies at several volumes (8 atoms): 1 s on 4 vCPUs (Intel Xeon).", "Together these used 2.0 vCPU-hours."]}}